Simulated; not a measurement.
{"material": "P6₃/mmc Ti₃Al(0001) on Im-3m Mo(110)", "family": "joints between two conductors", "design": {"substrate": "Mo", "film": "Ti3Al", "fit": 1}, "method": "One abrupt interface between two stoichiometric slabs in vacuum, at 0 K, with the film strained to the substrate. Indices are on the axes of each space group's standard setting. Each crystal was relaxed beforehand in r²SCAN+rVV10 in VASP. The learned potential PET-MAD ranked its faces and endings, and with D3 chose the arrangement, and but for magnetic metals and some other magnets set the film's thinning and inner displacements and each slab's far face, which DFT holds as they are. r²SCAN+rVV10 in our DFT code (PAW, 480 eV, dipole correction) relaxed up to 6 Å on each side of the interface, and the same atoms of each slab alone, for up to three pairs of endings. The values are those of the pair with the highest work of separation less the cost of its two cuts, which is the potential's less what the bare slabs gain in DFT.", "check_against_measurements": {"summary": "The works were compared with published values for 30 pairs. The 6 pairs of solid elements, whose values rest on estimated surface energies, were 0.27 J/m² off (root mean square), but the 24 of a metal on a carbide, nitride or boride, mostly measured as liquid drops and then raised by 28% (the median by which the solid metals' calculated surface energies exceed their liquids' measured surface tensions), were 1.3 J/m² too high on average, and their differences hardly beat predicting none (1.15 against 1.26 J/m²). The work functions of 41 faces, nearly all of elements, were 0.31 eV off, and 0.11 eV too low on average. Works between other compounds, and the distance, are unchecked. About a fifth of the library was added after this comparison: most of its magnets, ordered alloys and semimetals, every crystal of over 24 atoms, and those with Pr, Nd or a noble gas.", "properties": {"work of separation": {"bar": "missed, with an error in a change of 1.18 J/m², against a bar of 0.45 and 1.44 for predicting no change", "least_change_taken_as_resolved": "1.45 J/m²"}, "contact potential": {"bar": "missed, with an error in a change of 0.41 eV, against a bar of 0.30 and 0.82 for predicting no change", "least_change_taken_as_resolved": "0.45 eV"}}}, "warnings": ["Nothing tests how far the two crystals would react in time, or whether this interface could be grown. Other faces, endings or oxygen contents can give very different values."], "substrate": {"formula": "Mo", "space_group": "Im-3m", "lattice_lengths_A": [3.149, 3.149, 3.149], "face": "(110)", "cells_in_the_ending": 1, "outer_planes_before_relaxing": "Mo, Mo at 2.2 Å", "bare_work_function_eV": 4.71}, "film": {"formula": "Ti3Al", "space_group": "P6_3/mmc", "lattice_lengths_A": [5.74, 5.74, 4.624], "face": "(0001)", "cells_in_the_ending": 1, "outer_planes_before_relaxing": "Ti₃Al, Ti₃Al at 2.3 Å", "on_the_relaxed_bare_face": "each element's outermost atom lies at a depth of 0.0 Å for Al and 0.1 Å for Ti", "note": "The lattice lengths are the unstrained crystal's, and the bare levels the strained film's.", "bare_work_function_eV": 4.41}, "fit": "3 cells of Ti₃Al(0001) on 12 of Mo(110), with [11-20] along [1-1-1], in 84.1 Å² and 132 atoms; the film is strained by +3.4% and −5.0% in the plane and +0.4% along its normal", "values": {"work_of_separation_J_per_m2": 5.4, "shortest_distance_across_A": 2.61, "contact_potential_eV": -0.31}, "standard_errors": {}, "definitions": {"work_of_separation_J_per_m2": "The energy to part the interface into two relaxed slabs, with the film still strained.", "shortest_distance_across_A": "The shortest distance between an atom of the substrate and one of the film.", "contact_potential_eV": "The film's work function less the substrate's, on the bare faces that join."}, "search": ["the learned potential PET-MAD, with D3's dispersion, relaxed 32 placings, and has a work of separation of 5.74 J/m² for this one", "Ti₃Al ends, before relaxing and in one cell of its face, in Ti₃Al, Ti₃Al at 2.3 Å"], "other_endings": [], "bonding": "shortest distance across 2.61 Å (Ti–Mo, the film's atom first); contacts within 1.17 times their covalent radii and 0.7 Å of both atoms' shortest: Ti–Mo 38.0 per nm² at 2.61–3.34 Å, Al–Mo 10.7 per nm² at 2.66–3.10 Å", "structure": {"cell_A": [[-5.454, 0.0, 0.0], [2.727, -15.426, 0.0], [0.0, 0.0, 35.84]], "symbols": "Mo Mo Mo Mo Mo Mo Mo Mo Mo Mo Mo Mo Mo Mo Mo Mo Mo Mo Mo Mo Mo Mo Mo Mo Mo Mo Mo Mo Mo Mo Mo Mo Mo Mo Mo Mo Mo Mo Mo Mo Mo Mo Mo Mo Mo Mo Mo Mo Mo Mo Mo Mo Mo Mo Mo Mo Mo Mo Mo Mo Mo Mo Mo Mo Mo Mo Mo Mo Mo Mo Mo Mo Ti Ti Ti Al Ti Ti Ti Al Ti Ti Ti Al Ti Ti Ti Al Ti Ti Ti Al Ti Ti Ti Al Ti Ti Ti Al Ti Ti Ti Al Ti Ti Ti Al Ti Ti Ti Al Ti Ti Ti Al Ti Ti Ti Al Ti Ti Ti Al Ti Ti Ti Al Ti Ti Ti Al", "substrate_atoms": 72, "positions_from_the_learned_potential_A": [[-0.0, -11.57, 6.66], [-0.91, -12.86, 8.78], [-0.0, -11.57, 11.0], [-0.9, -12.85, 13.22], [0.02, -11.57, 15.45], [-0.81, -12.85, 17.66], [-0.91, -9.0, 6.66], [-1.82, -10.28, 8.78], [-0.91, -9.0, 11.0], [-1.82, -10.28, 13.22], [-0.93, -9.0, 15.45], [-1.82, -10.3, 17.63], [-1.82, -6.42, 6.66], [-2.73, -7.71, 8.78], [-1.82, -6.43, 11.0], [-2.74, -7.72, 13.22], [-1.86, -6.43, 15.44], [-2.79, -7.73, 17.69], [-2.73, -3.85, 6.66], [-3.64, -5.14, 8.78], [-2.73, -3.86, 11.0], [-3.65, -5.14, 13.22], [-2.77, -3.86, 15.43], [-3.74, -5.14, 17.64], [-3.64, -1.28, 6.66], [-4.54, -2.57, 8.78], [-3.64, -1.29, 11.0], [-4.55, -2.57, 13.21], [-3.62, -1.29, 15.45], [-4.57, -2.58, 17.66], [-2.73, -11.57, 6.66], [1.82, -12.86, 8.78], [-2.73, -11.57, 11.0], [1.83, -12.86, 13.22], [-2.71, -11.57, 15.45], [1.91, -12.83, 17.62], [-3.64, -9.0, 6.66], [0.91, -10.28, 8.78], [-3.64, -9.0, 11.0], [0.91, -10.29, 13.22], [-3.65, -8.99, 15.46], [0.9, -10.27, 17.67], [0.91, -6.42, 6.66], [-0.0, -7.71, 8.78], [0.91, -6.43, 11.0], [-0.01, -7.72, 13.22], [0.88, -6.43, 15.44], [-0.07, -7.7, 17.64], [-0.0, -3.85, 6.66], [-0.91, -5.14, 8.78], [0.0, -3.86, 11.0], [-0.92, -5.14, 13.22], [-0.03, -3.85, 15.44], [-1.0, -5.17, 17.59], [-0.91, -1.28, 6.66], [-1.82, -2.57, 8.78], [-0.91, -1.29, 11.0], [-1.82, -2.57, 13.22], [-0.89, -1.29, 15.45], [-1.84, -2.58, 17.66], [0.91, -14.14, 6.66], [-2.73, -0.0, 8.78], [0.91, -14.14, 11.0], [-2.72, -0.0, 13.22], [0.95, -14.15, 15.45], [0.11, -15.41, 17.63], [-1.82, -14.14, 6.66], [-0.0, -0.0, 8.78], [-1.82, -14.14, 11.0], [-5.44, -0.0, 13.22], [-1.78, -14.15, 15.45], [-2.63, -15.4, 17.69], [-2.59, -11.48, 29.09], [1.56, -9.07, 29.07], [0.24, -11.48, 29.08], [-1.17, -8.92, 29.18], [-2.53, -7.99, 26.85], [-1.17, -10.49, 26.85], [0.2, -7.99, 26.86], [1.56, -10.61, 26.8], [-2.53, -11.53, 24.51], [1.56, -9.06, 24.51], [0.2, -11.53, 24.51], [-1.17, -8.92, 24.51], [-2.52, -7.97, 22.2], [-1.22, -10.47, 22.19], [0.2, -8.04, 22.18], [1.52, -10.62, 22.2], [-2.61, -11.58, 19.86], [-3.76, -9.04, 19.89], [0.11, -11.54, 19.87], [-1.05, -8.95, 19.83], [0.14, -6.34, 29.09], [-1.17, -3.93, 29.07], [-2.48, -6.34, 29.08], [-3.9, -3.78, 29.18], [0.19, -2.85, 26.85], [-3.89, -5.34, 26.85], [-2.53, -2.85, 26.86], [-1.17, -5.47, 26.8], [0.2, -6.39, 24.51], [-1.17, -3.91, 24.51], [-2.53, -6.39, 24.51], [-3.89, -3.78, 24.51], [0.33, -2.89, 22.22], [-3.76, -5.33, 22.2], [-2.38, -2.82, 22.21], [-1.04, -5.47, 22.21], [0.59, -6.44, 19.88], [-0.8, -3.91, 19.88], [-2.15, -6.4, 19.85], [-3.57, -3.81, 19.92], [-2.59, -1.2, 29.09], [-1.17, -14.22, 29.07], [-5.21, -1.2, 29.08], [1.56, -14.06, 29.18], [0.19, -13.13, 26.85], [-1.17, -0.2, 26.85], [-2.53, -13.14, 26.86], [-3.89, -0.33, 26.8], [-2.53, -1.24, 24.51], [-1.17, -14.2, 24.51], [0.2, -1.25, 24.51], [1.56, -14.07, 24.51], [0.07, -13.15, 22.21], [-1.28, -0.18, 22.21], [-2.66, -13.14, 22.21], [-4.0, -0.32, 22.23], [-2.9, -1.22, 19.9], [-1.48, -14.16, 19.89], [-0.2, -1.28, 19.94], [1.25, -14.13, 19.83]], "relaxed_positions_A": [[-0.0, -11.57, 6.66], [-0.91, -12.86, 8.78], [0.0, -11.57, 11.0], [-0.9, -12.85, 13.23], [0.02, -11.57, 15.46], [-0.82, -12.85, 17.67], [-0.91, -9.0, 6.66], [-1.82, -10.28, 8.78], [-0.91, -9.0, 11.0], [-1.82, -10.28, 13.24], [-0.92, -9.0, 15.46], [-1.82, -10.3, 17.65], [-1.82, -6.42, 6.66], [-2.73, -7.71, 8.78], [-1.82, -6.43, 11.0], [-2.74, -7.71, 13.23], [-1.86, -6.43, 15.46], [-2.78, -7.74, 17.69], [-2.73, -3.85, 6.66], [-3.64, -5.14, 8.78], [-2.73, -3.86, 11.0], [-3.64, -5.14, 13.23], [-2.75, -3.86, 15.44], [-3.73, -5.15, 17.67], [-3.64, -1.28, 6.66], [-4.54, -2.57, 8.78], [-3.64, -1.29, 11.0], [-4.55, -2.57, 13.23], [-3.63, -1.29, 15.44], [-4.57, -2.59, 17.68], [-2.73, -11.57, 6.66], [1.82, -12.86, 8.78], [-2.73, -11.57, 11.0], [1.83, -12.86, 13.23], [-2.71, -11.57, 15.45], [1.9, -12.83, 17.63], [-3.64, -9.0, 6.66], [0.91, -10.28, 8.78], [-3.64, -9.0, 11.0], [0.91, -10.28, 13.23], [-3.65, -8.99, 15.47], [0.89, -10.28, 17.68], [0.91, -6.42, 6.66], [0.0, -7.71, 8.78], [0.91, -6.43, 11.0], [-0.01, -7.71, 13.24], [0.89, -6.43, 15.45], [-0.07, -7.72, 17.65], [-0.0, -3.85, 6.66], [-0.91, -5.14, 8.78], [0.0, -3.86, 11.0], [-0.91, -5.14, 13.23], [-0.03, -3.85, 15.44], [-1.0, -5.17, 17.61], [-0.91, -1.28, 6.66], [-1.82, -2.57, 8.78], [-0.91, -1.29, 11.0], [-1.82, -2.57, 13.23], [-0.88, -1.29, 15.44], [-1.86, -2.58, 17.67], [0.91, -14.14, 6.66], [-2.73, -0.0, 8.78], [0.91, -14.14, 11.0], [-2.72, -0.0, 13.23], [0.94, -14.15, 15.45], [0.12, -15.4, 17.64], [-1.82, -14.14, 6.66], [0.0, -0.0, 8.78], [-1.82, -14.14, 11.0], [-5.45, -0.0, 13.23], [-1.78, -14.15, 15.46], [-2.63, -15.4, 17.69], [-2.58, -11.48, 29.15], [1.56, -9.07, 29.13], [0.25, -11.48, 29.14], [-1.16, -8.92, 29.24], [-2.53, -7.99, 26.91], [-1.16, -10.48, 26.9], [0.21, -7.99, 26.91], [1.57, -10.61, 26.85], [-2.52, -11.53, 24.56], [1.57, -9.05, 24.56], [0.21, -11.53, 24.56], [-1.16, -8.92, 24.56], [-2.51, -7.97, 22.25], [-1.22, -10.46, 22.24], [0.21, -8.03, 22.24], [1.52, -10.61, 22.25], [-2.62, -11.59, 19.87], [-3.78, -9.06, 19.92], [0.1, -11.53, 19.93], [-1.06, -8.94, 19.87], [0.15, -6.34, 29.15], [-1.16, -3.93, 29.13], [-2.48, -6.34, 29.14], [-3.89, -3.78, 29.24], [0.2, -2.85, 26.91], [-3.89, -5.34, 26.9], [-2.52, -2.85, 26.91], [-1.16, -5.47, 26.85], [0.2, -6.38, 24.56], [-1.16, -3.91, 24.56], [-2.52, -6.39, 24.56], [-3.89, -3.78, 24.56], [0.33, -2.88, 22.27], [-3.75, -5.31, 22.25], [-2.36, -2.82, 22.25], [-1.03, -5.47, 22.25], [0.59, -6.43, 19.9], [-0.79, -3.94, 19.9], [-2.16, -6.39, 19.89], [-3.55, -3.8, 19.96], [-2.58, -1.2, 29.15], [-1.16, -14.21, 29.13], [-5.2, -1.2, 29.14], [1.56, -14.06, 29.24], [0.2, -13.13, 26.91], [-1.16, -0.2, 26.9], [-2.52, -13.13, 26.91], [-3.89, -0.33, 26.85], [-2.52, -1.24, 24.56], [-1.16, -14.2, 24.56], [0.21, -1.24, 24.56], [1.57, -14.06, 24.56], [0.07, -13.15, 22.26], [-1.28, -0.16, 22.24], [-2.66, -13.13, 22.24], [-4.0, -0.32, 22.28], [-2.91, -1.19, 19.92], [-1.49, -14.19, 19.93], [-0.21, -1.27, 19.96], [1.26, -14.12, 19.87]], "largest_force_eV_per_A": 0.076}, "run_times": ["structure search with the learned potential PET-MAD and D3 (132 atoms): 229 s on 16 vCPUs (AMD EPYC).", "r²SCAN+rVV10 relaxation of a slab in our DFT code, 3 runs (60 to 132 atoms): 50 to 649 s each on 16 vCPUs (AMD EPYC, Intel Xeon).", "r²SCAN+rVV10 single point of a slab in our DFT code, 3 runs (60 to 132 atoms): 26 to 247 s each on 16 vCPUs (AMD EPYC)."]}